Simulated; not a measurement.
{"formula": "SrCaZnP2", "space_group": "Cmc2_1", "property": "electric field gradients and quadrupole couplings", "method": {"name": "r²SCAN", "program": "dft", "known_error": "In our tests on 74 crystals, 83 quadrupole couplings of various elements lay typically 10% from the measured ones, and within 25% four times in five, though small ones can be far off."}, "notes": ["The gradients are for atoms at rest. Vzz is the tensor's principal value of largest size. A coupling is the size of eQVzz/h, for the isotope's tabulated quadrupole moment Q (Stone, IAEA, INDC(NDS)-0833, 2021). A site's number counts its element's sites in the structure's order."], "caution": "Some of these results are doubtful; see the notes after them.", "values": {"sites": {"Sr": {"Vzz_1e21_V_per_m2": 3.71, "asymmetry": 0.84, "isotope": "87Sr", "quadrupole_coupling_size_MHz": 27.4, "highest_NQR_line_MHz": 4.29}, "Ca": {"Vzz_1e21_V_per_m2": 2.9, "asymmetry": 0.0, "isotope": "43Ca", "quadrupole_coupling_size_MHz": 2.86, "highest_NQR_line_MHz": 0.614}, "Zn": {"Vzz_1e21_V_per_m2": 11.7, "asymmetry": 0.0, "Vzz_axis": "at 81° to its shortest bond (to P)", "isotope": "67Zn", "quadrupole_coupling_size_MHz": 34.6, "highest_NQR_line_MHz": 10.4}, "P1": {"Vzz_1e21_V_per_m2": 3.36, "asymmetry": 0.78}, "P2": {"Vzz_1e21_V_per_m2": -4.76, "asymmetry": 0.96}}}, "structure": {"cell": {"a": 4.075, "b": 16.369, "c": 7.348}, "sites": [["Sr", "4a", 0, 0.0315, 0], ["Ca", "4a", 0, 0.2065, 0.33], ["Zn", "4a", 0, 0.3789, 0.1061], ["P", "4a", 0, 0.171, 0.7285], ["P", "4a", 0, 0.4235, 0.7988]], "relaxed_in": "r²SCAN", "starting_structure": "a calculated one, made by putting other elements into a structure from the Materials Project or the Crystallography Open Database and relaxing it with the learned potential PET-OMat"}, "ground_state": {"method": "r²SCAN", "program": "dft", "energy_above_hull_meV_per_atom": 62, "magnetic_order": "none"}, "notes_on_the_results": {"notes": ["Among the atoms of Zn, Vzz lies along 2 different directions.", "Where the asymmetry is near 1, Vzz's sign and axis say little.", "The remaining notes are on the crystal's structure and ground state.", "The crystal lies 62 meV per atom above another structure of this formula, one from OQMD in space group Cmc2_1 too but with its atoms arranged differently.", "At its size, the gap in r²SCAN is typically 20 to 40% too narrow, by our tests, and can be under half the real one."]}, "run_times": {"this_property": ["r²SCAN single point with electric field gradients (10 atoms, 162 k-points): 16 s on 4 vCPUs (AMD EPYC)."]}}